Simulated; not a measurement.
{"formula": "CaPt3Al2", "space_group": "P6/mmm", "property": "relaxed structure and formation energy", "method": {"name": "r²SCAN", "program": "our DFT code", "known_error": "On alloys and other crystals with few anions or none in our tests, it missed measured formation enthalpies by 0.05 eV per atom and volumes by 1.5% on average. Its competing phases and elements may have used any of our builds. Put on one zero, their energies agreed within 0.13 meV per atom in nine of ten, but about one magnetic run in fifty ended in another state."}, "notes": ["A learned potential took the relaxation's first steps, and DFT finished it. No distortion of lower symmetry was looked for, except any that an order of spins or orbitals brings, so the crystal may be unstable against one.", "The values with spin–orbit coupling rest on a further run, with no atom moved. All the others leave it out. In our tests on six compounds, our DFT code and VASP differed by 0.01 eV per atom on average in the coupling's effect on the formation energy.", "The hull is built from a list of measured and predicted phases of these elements, in the same method. Most of those were relaxed by a learned potential and then loosely by DFT, which in a few left the potential's cell as it was.", "In our tests the cohesive energies of 22 transition metals missed by 0.4 eV per atom on average, and a compound carries its elements' errors in proportion.", "The states at the Fermi level are averaged over about 0.1 eV.", "The formation energy is relative to fcc Ca, fcc Pt and fcc Al.", "Our list of phases has no other structure of this formula, so none was compared."], "values": {"formation_energy_eV_per_atom": -1.116, "energy_above_hull_meV_per_atom": 9, "cohesive_energy_eV_per_atom": 5.5, "band_gap_eV": 0.0, "states_at_fermi_level_per_eV_per_atom": 0.21, "unenhanced_sommerfeld_coefficient_mJ_per_K2_per_mol_of_atoms": 0.49, "density_g_per_cm3": 10.67, "volume_Å3_per_atom": 17.62, "magnetic_order": "none", "formation_energy_with_spin_orbit_eV_per_atom": -1.091, "band_gap_with_spin_orbit_eV": 0.0, "states_at_fermi_level_with_spin_orbit_per_eV_per_atom": 0.2, "dimensions_of_bonding": 3, "is_polar": false, "nearest_neighbours_Å": {"Pt–Al": 2.53, "Ca–Al": 3.23}, "neighbours": {"Ca": "6 Al at 3.23 Å, 12 Pt at 3.41 Å and 2 Ca at 3.90 Å", "Pt": "4 Al at 2.53 Å, 4 Pt at 2.80 Å and 4 Ca at 3.41 Å", "Al": "6 Pt at 2.53 Å, 3 Ca at 3.23 Å and 3 Al at 3.23 Å"}, "lowest_mixture_of_other_formulas": [{"formula": "CaPt2Al", "space_group": "R-3m", "share_of_atoms": 0.667, "formation_energy_eV_per_atom": -1.134, "structure_is_from": "our own calculations"}, {"formula": "PtAl", "space_group": "P2_13", "share_of_atoms": 0.333, "formation_energy_eV_per_atom": -1.11, "structure_is_from": "the Materials Project"}], "energy_above_that_mixture_meV_per_atom": 9}, "structure": {"cell": {"a": 5.596, "c": 3.899}, "sites": [["Ca", "1a", 0, 0, 0], ["Pt", "3g", 0.5, 0, 0.5], ["Al", "2c", "1/3", "2/3", 0]], "relaxed_in": "r²SCAN", "before_relaxation": {"source": "a calculated one, made by putting other elements into a structure from the Materials Project or the Crystallography Open Database and relaxing it with the learned potential PET-OMat", "space_group": "P6/mmm", "cell": {"a": 5.624, "c": 3.942}, "sites": [["Ca", "1a", 0, 0, 0], ["Pt", "3g", 0.5, 0, 0.5], ["Al", "2c", "1/3", "2/3", 0]]}}, "notes_on_the_results": {"notes": ["The relaxed crystal is itself among the listed phases, one built by analogy with a form of SrPt₃Al₂.", "No lower state came from starting with parallel spins."]}, "run_times": {"relaxation_and_ground_state": ["The learned potential PET-MAD, first guess at the structure, which DFT may not use (6 atoms): 21 s on 4 vCPUs (AMD EPYC).", "Our DFT code, r²SCAN single point, 5 runs (6 atoms): from 6 s (96 k-points, spin-polarised) to 12 s (1,053 k-points) on 4 vCPUs (AMD EPYC), summing to 44 s.", "Our DFT code, r²SCAN relaxation (6 atoms, 490 k-points, 4 steps): 12 s on 4 vCPUs (AMD EPYC).", "Our DFT code, r²SCAN relaxation (6 atoms, 1,053 k-points, 4 steps): 6 s on 16 vCPUs (AMD EPYC).", "Our DFT code, r²SCAN single point with band energies (6 atoms, 490 k-points, bands at 185 k-points): 11 s on 4 vCPUs (AMD EPYC).", "Our DFT code, r²SCAN single point with density of states (6 atoms, 216 k-points, 1,728-point k-mesh for the density of states): 11 s on 4 vCPUs (AMD EPYC).", "Our DFT code, r²SCAN+SOC single point with density of states (6 atoms, 216 k-points, 1,728-point k-mesh for the density of states): 12 s on 16 vCPUs (AMD EPYC).", "Together these used 11 vCPU-minutes."]}}